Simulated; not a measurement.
{"formula": "ZrSnSe4", "space_group": "Cmc2_1", "property": "band gap", "method": {"name": "HSE06, without phonons or spin–orbit coupling, but for the values that name the coupling", "program": "dft", "known_error": "In our tests on 150 semiconductors to which it gave 1 to 4 eV, HSE06 missed the measured gap by 0.3 eV on average, and was up to about 1 eV too narrow in ionic ones."}, "notes": ["The change that spin–orbit coupling makes to the gap is from HSE06 made self-consistent with it.", "Coordinates of k are in the reciprocal axes of the conventional cell."], "structure": {"cell": {"a": 3.811, "b": 15.375, "c": 10.879}, "sites": [["Zr", "4a", 0, 0.1478, 0], ["Sn", "4a", 0, 0.2817, 0.2004], ["Se", "4a", 0, 0.1058, 0.7437], ["Se", "4a", 0, 0.2304, 0.4333], ["Se", "4a", 0, 0.4049, 0.6703], ["Se", "4a", 0, 0.4818, 0.4831]], "relaxed_in": "r²SCAN+rVV10", "starting_structure": "a calculated one from the Alexandria database"}, "values": {"band_gap_eV": 1.03, "gap_type": "indirect", "valence_top_at": "zone-boundary point k = (0, 1, 0)", "conduction_bottom_at": "zone-boundary point k = (0, 0, 0.5)", "least_direct_gap_eV": 1.07, "least_direct_gap_at": "zone-boundary point k = (0, 1, 0)", "band_gap_with_spin_orbit_eV": 1.01, "least_direct_gap_with_spin_orbit_eV": 1.05}, "ground_state": {"method": "r²SCAN+rVV10", "program": "dft", "energy_above_hull_meV_per_atom": 49, "band_gap_eV": 0.68, "band_gap_with_spin_orbit_eV": 0.67, "magnetic_order": "none"}, "run_times": {"this_property": ["HSE06 single point with band energies, 2 runs (12 atoms): 20 s (20 k-points, bands at 1 k-point) and 81 s (81 k-points, bands at 4 k-points) on 16 vCPUs (AMD EPYC).", "HSE06+SOC single point with band energies (12 atoms, 20 k-points, bands at 1 k-point): 2.0 min on 32 vCPUs (AMD EPYC).", "Together these used 90 vCPU-minutes."]}}